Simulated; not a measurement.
{"formula": "VCoNiPt", "space_group": "Pmmm", "property": "relaxed structure and formation energy", "method": {"name": "r²SCAN", "program": "dft", "known_error": "On magnetic metals in our tests, it missed measured formation enthalpies by 0.08 eV per atom and volumes by 2% on average. Its competing phases and elements may have used any of our builds. Put on one zero, their energies agreed within 0.13 meV per atom in nine of ten, but about one magnetic run in fifty ended in another state."}, "notes": ["A learned potential took the relaxation's first steps, and DFT finished it. No distortion of lower symmetry was looked for, except any that an order of spins or orbitals brings, so the crystal may be unstable against one.", "The values with spin–orbit coupling rest on a further run, with no atom moved and the spins started along c. All the others leave it out.", "The hull is built from a list of measured and predicted phases of these elements, in the same method. Most of those were relaxed by a learned potential and then loosely by DFT, which in a few left the potential's cell as it was.", "In our tests the cohesive energies of 22 transition metals missed by 0.4 eV per atom on average, and a compound carries its elements' errors in proportion.", "The states at the Fermi level are averaged over about 0.1 eV.", "Our list of phases has no other structure of this formula, so none was compared.", "r²SCAN puts the magnetic metals Cr, Fe and Co too low in energy beside many of their compounds, so one that has been made can seem unstable, most of all where that element is among its competing phases. In our tests, the formation energies of CoSb, Co₂P, Zr₂Co, HfCo₂, FeGe, FeSi and Cr₃Si lay about 0.1 to 0.2 eV per atom above measured ones, but those of Pt's alloys with Cr or Fe (CrPt₃, FePt, FePt₃ and Fe₃Pt) lay about as far below.", "r²SCAN can give a metal moments that are too large, or that the real one lacks, and can choose the wrong order."], "values": {"formation_energy_eV_per_atom": -0.285, "energy_above_hull_meV_per_atom": 75, "cohesive_energy_eV_per_atom": 5.22, "band_gap_eV": 0.0, "states_at_fermi_level_per_eV_per_atom": 0.72, "unenhanced_sommerfeld_coefficient_mJ_per_K2_per_mol_of_atoms": 1.69, "density_g_per_cm3": 12.15, "volume_Å3_per_atom": 12.42, "magnetic_order": "ferrimagnetic", "kind_of_order_is_decided_in_this_method": true, "net_moment_μB_per_formula_unit": 0.09, "formation_energy_with_spin_orbit_eV_per_atom": -0.284, "band_gap_with_spin_orbit_eV": 0.0, "states_at_fermi_level_with_spin_orbit_per_eV_per_atom": 0.74, "dimensions_of_bonding": 3, "is_polar": false, "nearest_neighbours_Å": {"Ni–Pt": 2.57, "V–Co": 2.57}, "neighbours": {"V": "4 Co at 2.57 Å, 4 Ni at 2.61 Å and 4 Pt at 2.62 Å [cuboctahedron]", "Co": "4 V at 2.57 Å, 4 Pt at 2.61 Å and 4 Ni at 2.62 Å [cuboctahedron]", "Ni": "4 Pt at 2.57 Å, 4 V at 2.61 Å and 4 Co at 2.62 Å [cuboctahedron]", "Pt": "4 Ni at 2.57 Å, 4 Co at 2.61 Å and 4 V at 2.62 Å [cuboctahedron]"}, "shortest_distances_of_other_pairs_Å": {"V–V": 3.63, "Co–Co": 3.63, "Ni–Ni": 3.63, "Pt–Pt": 3.63}, "lowest_mixture_of_other_formulas": [{"formula": "Co3Ni", "space_group": "P6_3/mmc", "share_of_atoms": 0.333, "formation_energy_eV_per_atom": -0.021, "structure_is_from": "the Materials Project"}, {"formula": "VPt", "space_group": "Pmma", "share_of_atoms": 0.333, "formation_energy_eV_per_atom": -0.678, "structure_is_from": "the Materials Project"}, {"formula": "VNi2Pt", "space_group": "I-4m2", "share_of_atoms": 0.333, "formation_energy_eV_per_atom": -0.38, "structure_is_from": "Alexandria"}], "energy_above_that_mixture_meV_per_atom": 75}, "structure": {"cell": {"a": 3.628, "b": 3.637, "c": 3.766}, "sites": [["V", "1a", 0, 0, 0], ["Co", "1f", 0.5, 0.5, 0], ["Ni", "1d", 0.5, 0, 0.5], ["Pt", "1g", 0, 0.5, 0.5]], "relaxed_in": "r²SCAN", "before_relaxation": {"source": "a calculated one from the Alexandria database", "space_group": "Pmmm", "cell": {"a": 3.633, "b": 3.644, "c": 3.77}, "sites": [["V", "1a", 0, 0, 0], ["Co", "1f", 0.5, 0.5, 0], ["Ni", "1d", 0.5, 0, 0.5], ["Pt", "1g", 0, 0.5, 0.5]]}}, "notes_on_the_results": {"notes": ["The formation energy is relative to bcc V, ferromagnetic fcc Co (lower in r²SCAN than its usual form), ferromagnetic fcc Ni and fcc Pt."]}, "run_times": {"relaxation_and_ground_state": ["The learned potential PET-OMat, first guess at the structure, which DFT may not use (4 atoms): 10 s on 4 vCPUs (AMD EPYC).", "r²SCAN single point, 14 runs: from 6 s (4 atoms, 640 k-points, spin-polarised, light settings) to 27 s (8 atoms, 320 k-points, spin-polarised, light settings) on 4 vCPUs (AMD EPYC), summing to 3.4 min.", "r²SCAN single point (8 atoms, 10×10×10 k-mesh, spin-polarised): 26 s on 16 vCPUs (AMD EPYC).", "r²SCAN relaxation (4 atoms, 700 k-points, spin-polarised, 5 steps): 24 s on 4 vCPUs (AMD EPYC).", "r²SCAN relaxation, 3 runs (spin-polarised, 5 steps): from 21 s (8 atoms, 384 k-points) to 33 s (8 atoms, 10×10×10 k-mesh) on 16 vCPUs (AMD EPYC), summing to 77 s.", "r²SCAN single point, 2 runs (8 atoms, 320 k-points, spin-polarised, light settings): 46 to 51 s each on 4 vCPUs (AMD EPYC).", "r²SCAN single point with band energies (4 atoms, 4,056 k-points, bands at 667 k-points, spin-polarised): 18 s on 16 vCPUs (AMD EPYC).", "r²SCAN single point with density of states (4 atoms, 2,662 k-points, spin-polarised): 18 s on 16 vCPUs (AMD EPYC).", "r²SCAN+SOC single point with density of states (4 atoms, 2,662 k-points): 39 s on 16 vCPUs (AMD EPYC).", "Together these used 70 vCPU-minutes."]}}